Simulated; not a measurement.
{"step": "Ta(CH3O)4(NH2)* → Ta(CH3O)4* + NH2*", "face": "ε-TaN(10-11)", "about": "Part of a network of reactions for the thermal atomic layer deposition of TaN on itself. The slab was cut from the crystal at rev-vdW-DF2's lattice (a = 5.210, c = 2.913 Å), and is 9.2 Å thick, with its lowest 58% of atoms held and N outermost. In rev-vdW-DF2 it had the lowest surface energy of 12 endings with the film's own formula, of 4 low-index faces that aren't polar, each in its smallest cell. In rev-vdW-DF2's tests of this slab with Cl, CO and an adatom, a finer k-mesh than the energies' moved an energy of adsorption by up to 0.02 eV (0.7%), a wider cell (where the site was the same) by 0.006 eV (0.3%), and more held layers by 0.03 eV (1.1%), where the percentages are of those energies' mean size. Vibrations are taken on a rigid slab, so by the reduced mass the stretch of a bond to one of its N, other than H's, can be a quarter or more too low. The film is taken to be this form of the crystal, though it may grow in another, or be amorphous.", "method": "Plane-wave PAW DFT in our DFT code. rev-vdW-DF2 made the structures and vibrations, from starts that learned potentials proposed, and r²SCAN+rVV10, optB88-vdW and RPBE are single points on those structures. optB88-vdW is close kin to rev-vdW-DF2, so their agreement shows little, and RPBE has no dispersion, so it binds large fragments too weakly. A star marks what is adsorbed. Each fragment is alone in its cell on a clean face, where a film that grows is crowded and rough. Energies are electronic, with no zero-point energy unless they say so. The slab is Ta84N84, with its lowest 98 atoms held, in a cell of 1.96 nm² by 27.5 Å, with a dipole correction. Its k-mesh is 2×2 shifted for structures and 2×2 shifted for energies, which are extrapolated from a Gaussian smearing of 0.2 eV. Each energy had a search for lower electronic states. rev-vdW-DF2's also tested for a magnet, and the other methods have spin only where it found one. Wavenumbers are with the slab held still, so by the reduced mass the stretch of a bond to one of its atoms is too low, by up to about half where that atom is much the lighter. Reactants and products are each at their lowest found, and apart, from runs that aren't among those timed here. Atoms count as bonded within 1.22 times the sum of their covalent radii plus 0.1 Å, and hollows of different stacking aren't told apart.", "search": "The learned potential PET-MAD began 18 scans and 40 guesses with the bonds half made, and refined the lowest, which it also tried at 24 other places. Another learned potential climbed from 32 copies of the lowest tops. A second search began from a low pose of Ta(CH3O)4(NH2)* that DFT had relaxed, and DFT also tried pulling that apart. DFT tried 4 of the lowest paths, and a lower one may exist. Moves between sites and conformers are taken to be faster than the step. One calculator jumped between all these structures, which is the likely cause of any warning on its trajectory's energy.", "known_errors": ["Against 15 barriers of small molecules on Ru, Rh, Ir and NiAl, derived from measurements (three are those of functionals that match molecular beams, one of them RPBE), the mean absolute error was 0.41 eV (46% of the mean size) in rev-vdW-DF2, 0.50 (55%) in r²SCAN+rVV10, 0.35 (39%) in optB88-vdW and 0.16 (18%) in RPBE. On average rev-vdW-DF2 put the 7 from the gas 0.56 eV (77%) too low, the 5 splittings on the surface 0.29 eV (31%) too low and the 3 recombinations 0.28 eV (22%) too high. In rev-vdW-DF2, 29 differences between them of over 0.2 eV (0.87 on average) were 58% off, and 86% had the right sign. So rev-vdW-DF2 missed our pass mark (0.2 eV and 25%, with differences under 50% off and 85% right in sign). RPBE met it. Trends between faces are barely tested. No measured case had a halogen, a precursor or a large ligand, or was on Mo or a silicide.", "In all 26 whole reactions that were checked against tabulated enthalpies (of metal halides, carbonyls and RuO₄), all four methods put the way from the gaseous precursor to the film too far uphill, by a mean 1.6 to 1.9 eV a molecule (47% to 57% of the mean size). Their spread doesn't show this error, and how it's shared among the steps is unknown.", "A random 162 steps were searched again on PET-MAD alone, about three times as hard and from another seed. In rev-vdW-DF2 its top was over 0.1 eV lower (about 14% of a typical barrier) in 24, and that much higher in 11. Only 10 of the lower ones were converged saddles that lead to the products, and those were at most 0.5 eV lower.", "As a test of the program alone, VASP made r²SCAN+rVV10 single points on the same structures for 1099 steps of smaller fragments without spin. Its barriers differed from our DFT code's by a mean 0.004 eV (0.6% of their mean size), and by at most 0.03."], "outcome": "The top is a saddle that was converged on DFT's forces, with a negative curvature along its mode. DFT relaxations from its two sides gave the structures before and after it. Those could stop at 0.05 eV/Å, so either may be a shelf and no true minimum.", "top_above_the_reactants_eV": {"rev-vdW-DF2": 0.65, "r²SCAN+rVV10": 0.7, "optB88-vdW": 0.63, "RPBE": 0.62, "range": "0.08 eV, 12% of their mean size (0.07 eV without RPBE)"}, "reaction_energy_eV": {"rev-vdW-DF2": -1.3, "r²SCAN+rVV10": -1.38, "optB88-vdW": -1.37, "RPBE": -1.51, "range": "0.21 eV, 15% of their mean size (0.08 eV without RPBE)", "signs": "agree"}, "rates": {"about": "By transition-state theory, at kT/h over the highest in free energy of the top and the two sides, with no tunnelling, diffusion or count of equivalent paths. Where two fragments meet, a constant is per site, and is to be multiplied by both coverages. The adsorbate's atoms vibrate harmonically on a rigid slab, with imaginary modes and those under 50 cm⁻¹ raised to that, which understates the entropy of what is loosely bound.", "°C": [200, 300, 400], "forward": {"rev-vdW-DF2_zero_point_change_to_the_top_eV": -0.06, "rev-vdW-DF2_prefactor_over_the_top_at_300_°C_per_s": "1.4e+13", "log10_rate_constant_per_s": {"rev-vdW-DF2": [6.8, 7.9, 8.8], "r²SCAN+rVV10": [6.3, 7.5, 8.4], "optB88-vdW": [7.0, 8.1, 8.9], "RPBE": [7.1, 8.2, 9.0], "range": [0.8, 0.7, 0.6], "range_without_RPBE": [0.7, 0.6, 0.5]}}, "backward": {"rev-vdW-DF2_zero_point_change_to_the_top_eV": -0.07, "rev-vdW-DF2_prefactor_over_the_top_at_300_°C_per_s": "1.7e+13", "log10_rate_constant_per_s": {"rev-vdW-DF2": [-6.9, -3.3, -0.8], "r²SCAN+rVV10": [-8.2, -4.4, -1.7], "optB88-vdW": [-7.4, -3.7, -1.2], "RPBE": [-8.7, -4.8, -2.1], "range": [1.8, 1.5, 1.3], "range_without_RPBE": [1.3, 1.1, 0.9]}}}, "in_rev-vdW-DF2": {"apart": {"Ta(CH3O)4(NH2)*": "Ta to 2 N and 4 Ta; O to 2 Ta; O to 1 Ta (×2); N to 1 Ta", "Ta(CH3O)4*": "Ta to 1 N and 4 Ta; O to 1 Ta (×3)", "NH2*": "N to 2 Ta"}, "along_the_path": {"before": {"eV_against_the_top_on_the_structures_mesh": -0.64, "parting_Ta1–N22_Å": 2.23, "bonded": "Ta to 2 N and 4 Ta; O to 2 Ta; O to 1 Ta (×2); N to 1 Ta"}, "top": {"eV_against_the_top_on_the_structures_mesh": 0.0, "parting_Ta1–N22_Å": 3.02, "bonded": "Ta to 2 N and 4 Ta; O to 2 Ta; O to 1 Ta (×2); N to 1 Ta"}, "after": {"eV_against_the_top_on_the_structures_mesh": -0.62, "parting_Ta1–N22_Å": 3.97, "bonded": "Ta to 2 N and 4 Ta; O to 2 Ta; O to 1 Ta (×2); N to 2 Ta"}}, "at_the_top": {"bonds_to_the_slab_Å": {"Ta1–N(s)": [2.06, 2.2], "Ta1–Ta(s)": [2.98, 2.99, 3.05, 3.48], "O11–Ta(s)": [2.22, 2.24], "O16–Ta(s)": [2.26], "O21–Ta(s)": [2.1], "N22–Ta(s)": [2.13]}, "own_bonds_Å": {"Ta1–O6": 1.93, "C2–O6": 1.41, "Ta1–O11": 2.57, "C7–O11": 1.44, "Ta1–O16": 2.07, "C12–O16": 1.43, "Ta1–O21": 2.07, "C17–O21": 1.44}, "bader_charge_e": -0.76, "bader_charges_e": {"Ta1": 2.29, "C2": 0.54, "O6": -1.14, "C7": 0.43, "O11": -1.18, "C12": 0.48, "O16": -1.16, "C17": 0.46, "O21": -1.16, "N22": -1.23}, "work_function_eV": {"clean": 4.27, "with_it": 3.48}, "d_band_centre_of_the_bonded_atoms_when_clean_eV": 0.92, "largest_move_of_a_slab_atom_Å": 0.2, "wavenumbers_cm-1": "206i 50 67 83 92 105 112 115 121 140 148 160 163 171 187 190 196 204 218 220 261 283 312 337 366 377 436 438 467 473 499 514 626 956 960 1012 1082 1113 1121 1125 1126 1130 1141 1145 1151 1401 1406 1408 1409 1418 1422 1425 1430 1435 1438 1442 1446 1473 2841 2893 2914 2935 2935 2954 2969 2979 2983 3003 3015 3029 3356 3481", "structure_Å": "Ta1 0.00 0.00 1.16; C2 0.58 -1.18 4.06; H3 0.03 -1.03 5.00; H4 1.58 -0.71 4.16; H5 0.72 -2.26 3.89; O6 -0.14 -0.62 2.98; C7 -2.85 -1.56 1.73; H8 -3.86 -1.97 1.52; H9 -2.87 -1.03 2.69; H10 -2.14 -2.41 1.80; O11 -2.44 -0.65 0.69; C12 -2.01 2.00 2.50; H13 -3.04 1.63 2.38; H14 -1.55 1.56 3.40; H15 -2.05 3.09 2.59; O16 -1.22 1.66 1.35; C17 1.39 2.37 2.63; H18 0.64 3.14 2.40; H19 1.11 1.85 3.56; H20 2.38 2.84 2.74; O21 1.47 1.41 1.56; N22 2.70 -1.33 1.25; H23 2.78 -2.15 1.87; H24 2.98 -0.48 1.75; Ta(s) -1.41 -1.01 -1.27; Ta(s) -1.78 2.29 -0.75; Ta(s) 1.92 -1.45 -0.72; N(s) -0.33 0.83 -0.84; Ta(s) 1.67 1.85 -0.49; N(s) 0.02 -1.79 0.16; Ta(s) -4.15 0.07 -0.52"}}, "notes": ["Whatever has over nine atoms other than H is in a wider cell than the rest. Each energy is taken against its own cell's clean slab."], "run_times": ["a search for a fragment's poses with the learned potential PET-MAD (192 atoms): 2,387 s on 16 vCPUs (AMD EPYC).", "a search for a step's saddles with the learned potential PET-MAD, 2 runs (192 atoms): 1,683 to 3,538 s each on 16 vCPUs (AMD EPYC, Intel Xeon).", "rev-vdW-DF2 search for a saddle and its ends in our DFT code, with the learned potential PET-MAD choosing the steps, 4 runs (192 atoms): 3,859 to 30,229 s each on 16 vCPUs (AMD EPYC, Intel Xeon).", "rev-vdW-DF2 relaxation of a slab in our DFT code (168 atoms): 202 s on 16 vCPUs (Intel Xeon).", "a run of our DFT code that needed more memory, 2 runs (168 to 192 atoms): 312 to 1,268 s each on 16 vCPUs (AMD EPYC, Intel Xeon).", "rev-vdW-DF2 single point on a slab in our DFT code, with a search for lower electronic states, 2 runs (168 to 192 atoms): 859 to 890 s each on 32 vCPUs (AMD EPYC, Intel Xeon).", "r²SCAN+rVV10 single point on a slab in our DFT code, with a search for lower electronic states, 2 runs (168 to 192 atoms): 843 to 1,000 s each on 16 vCPUs (Intel Xeon).", "optB88-vdW single point on a slab in our DFT code, with a search for lower electronic states, 2 runs (168 to 192 atoms): 496 to 769 s each on 16 vCPUs (Intel Xeon).", "RPBE single point on a slab in our DFT code, with a search for lower electronic states, 2 runs (168 to 192 atoms): 431 to 618 s each on 16 vCPUs (Intel Xeon).", "rev-vdW-DF2 single point on a slab in our DFT code, with a search for lower electronic states (168 atoms): 192 s on 16 vCPUs (AMD EPYC).", "searches for saddles and their ends with a learned potential, and not DFT (192 atoms): 43 s on one shared H100.", "rev-vdW-DF2 force constants of an adsorbate by finite differences in our DFT code, 4 runs (192 atoms): 6,105 to 6,720 s each on 16 vCPUs (Intel Xeon)."]}